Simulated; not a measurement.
{"series": "A molecule breaks one of a surface atom's bonds (the etchant: HF; the proton's relay: none; the surface: Ge(111), with one H on each top Ge atom; the site: 1; the bond: to *Ge (a back bond); the atom's bonds to the solid: 3)", "what_changes": "the atom's end groups", "about": "These values are gathered from the members' own records, and the series may have further members that aren't given here. A pair of members is compared in the methods that have both. The methods disagree on it if two put it in opposite orders, each by more than any stated margin, and it's otherwise too close to tell if one is within that margin. Signs are counted likewise. A percentage is null where the mean size is within the margin. Agreement between methods doesn't show that they're right.", "quantities": [{"quantity": "the barrier from the lowest earlier minimum on the surface to the saddle, in eV", "methods_and_checks": ["Plane-wave PAW DFT on slabs in the DFT code, with no zero-point terms. A learned potential proposed the structures, r²SCAN+rVV10 converged them, and any other method is a single point on those. Where 17 saddles from the same search were set against experiments, mostly for small molecules on silicon and metals, r²SCAN+rVV10's energy from the gas was off by 0.38 eV on average (70% of their mean size), and too low in 16. Against seven measured activation energies of eliminations from silanes, halodisilanes and germanes in the gas, r²SCAN+rVV10 with zero-point terms was off by 0.18 eV on average (8%), and missed our mark on the changes between like reactions (0.28 eV off, or about 100% of their mean size). On those molecules ωB97M-V (7%) and CCSD(T) (5%) met our marks. The highest step of one atom's removal didn't predict the measured activation energies of eight whole etches of Si and SiO₂, and missed our mark. Three of those, all by halogens or their atoms, had a stage for which no path to a stable product was found, and the other five were off by 0.8 eV on average (about 80%). RPBE has no dispersion term, so can put a state that dispersion binds, as it does a large adsorbed molecule, far too high. The methods' agreement is therefore also counted without it."], "members": [{"r²SCAN+rVV10": 2.01, "HSE06-D3(BJ)": 2.25, "rev-vdW-DF2": 1.96, "RPBE": 2.23, "ωB97M-V": 2.22}, {"note": "Its own record lists a doubt.", "r²SCAN+rVV10": 2.32, "HSE06-D3(BJ)": 2.52, "rev-vdW-DF2": 2.27, "RPBE": 2.43, "ωB97M-V": 2.48}, {"r²SCAN+rVV10": 2.12, "HSE06-D3(BJ)": 2.38, "rev-vdW-DF2": 2.09, "RPBE": 2.26, "ωB97M-V": 2.37}, {"r²SCAN+rVV10": 2.23, "HSE06-D3(BJ)": 2.47, "rev-vdW-DF2": 2.17, "RPBE": 2.41, "ωB97M-V": 2.48}, {"r²SCAN+rVV10": 2.15, "HSE06-D3(BJ)": 2.39, "rev-vdW-DF2": 2.11, "RPBE": 2.34, "ωB97M-V": 2.39}]}, {"quantity": "the largest rise on the whole way from the reactants to the products, any desorption included, in eV", "methods_and_checks": ["Plane-wave PAW DFT on slabs in the DFT code, with no zero-point terms. A learned potential proposed the structures, r²SCAN+rVV10 converged them, and any other method is a single point on those. Where 17 saddles from the same search were set against experiments, mostly for small molecules on silicon and metals, r²SCAN+rVV10's energy from the gas was off by 0.38 eV on average (70% of their mean size), and too low in 16. Against seven measured activation energies of eliminations from silanes, halodisilanes and germanes in the gas, r²SCAN+rVV10 with zero-point terms was off by 0.18 eV on average (8%), and missed our mark on the changes between like reactions (0.28 eV off, or about 100% of their mean size). On those molecules ωB97M-V (7%) and CCSD(T) (5%) met our marks. The highest step of one atom's removal didn't predict the measured activation energies of eight whole etches of Si and SiO₂, and missed our mark. Three of those, all by halogens or their atoms, had a stage for which no path to a stable product was found, and the other five were off by 0.8 eV on average (about 80%). RPBE has no dispersion term, so can put a state that dispersion binds, as it does a large adsorbed molecule, far too high. The methods' agreement is therefore also counted without it."], "members": [{"r²SCAN+rVV10": 2.01, "HSE06-D3(BJ)": 2.25, "rev-vdW-DF2": 1.96, "RPBE": 2.23, "ωB97M-V": 2.22}, {"note": "Its own record lists a doubt.", "r²SCAN+rVV10": 2.32, "HSE06-D3(BJ)": 2.52, "rev-vdW-DF2": 2.27, "RPBE": 2.43, "ωB97M-V": 2.48}, {"r²SCAN+rVV10": 2.12, "HSE06-D3(BJ)": 2.38, "rev-vdW-DF2": 2.09, "RPBE": 2.26, "ωB97M-V": 2.37}, {"r²SCAN+rVV10": 2.23, "HSE06-D3(BJ)": 2.47, "rev-vdW-DF2": 2.17, "RPBE": 2.41, "ωB97M-V": 2.48}, {"r²SCAN+rVV10": 2.15, "HSE06-D3(BJ)": 2.39, "rev-vdW-DF2": 2.11, "RPBE": 2.34, "ωB97M-V": 2.39}]}, {"quantity": "the saddle's energy from the gas, in eV", "methods_and_checks": ["Plane-wave PAW DFT on slabs in the DFT code, with no zero-point terms. A learned potential proposed the structures, r²SCAN+rVV10 converged them, and any other method is a single point on those. Where 17 saddles from the same search were set against experiments, mostly for small molecules on silicon and metals, r²SCAN+rVV10's energy from the gas was off by 0.38 eV on average (70% of their mean size), and too low in 16. Against seven measured activation energies of eliminations from silanes, halodisilanes and germanes in the gas, r²SCAN+rVV10 with zero-point terms was off by 0.18 eV on average (8%), and missed our mark on the changes between like reactions (0.28 eV off, or about 100% of their mean size). On those molecules ωB97M-V (7%) and CCSD(T) (5%) met our marks. The highest step of one atom's removal didn't predict the measured activation energies of eight whole etches of Si and SiO₂, and missed our mark. Three of those, all by halogens or their atoms, had a stage for which no path to a stable product was found, and the other five were off by 0.8 eV on average (about 80%). RPBE has no dispersion term, so can put a state that dispersion binds, as it does a large adsorbed molecule, far too high. The methods' agreement is therefore also counted without it."], "members": [{"r²SCAN+rVV10": 1.84, "HSE06-D3(BJ)": 2.09, "rev-vdW-DF2": 1.81, "RPBE": 2.22, "ωB97M-V": 2.08}, {"note": "Its own record lists a doubt.", "r²SCAN+rVV10": 1.64, "HSE06-D3(BJ)": 1.9, "rev-vdW-DF2": 1.63, "RPBE": 2.07, "ωB97M-V": 1.88}, {"r²SCAN+rVV10": 1.55, "HSE06-D3(BJ)": 1.84, "rev-vdW-DF2": 1.55, "RPBE": 1.96, "ωB97M-V": 1.83}, {"r²SCAN+rVV10": 1.94, "HSE06-D3(BJ)": 2.2, "rev-vdW-DF2": 1.9, "RPBE": 2.31, "ωB97M-V": 2.23}, {"r²SCAN+rVV10": 1.85, "HSE06-D3(BJ)": 2.11, "rev-vdW-DF2": 1.82, "RPBE": 2.25, "ωB97M-V": 2.12}]}, {"quantity": "the adsorption energy, in eV", "methods_and_checks": ["Plane-wave PAW DFT on slabs in the DFT code, with no zero-point terms. A learned potential proposed the structures, r²SCAN+rVV10 converged them, and any other method is a single point on those. Where 17 saddles from the same search were set against experiments, mostly for small molecules on silicon and metals, r²SCAN+rVV10's energy from the gas was off by 0.38 eV on average (70% of their mean size), and too low in 16. Against seven measured activation energies of eliminations from silanes, halodisilanes and germanes in the gas, r²SCAN+rVV10 with zero-point terms was off by 0.18 eV on average (8%), and missed our mark on the changes between like reactions (0.28 eV off, or about 100% of their mean size). On those molecules ωB97M-V (7%) and CCSD(T) (5%) met our marks. The highest step of one atom's removal didn't predict the measured activation energies of eight whole etches of Si and SiO₂, and missed our mark. Three of those, all by halogens or their atoms, had a stage for which no path to a stable product was found, and the other five were off by 0.8 eV on average (about 80%). RPBE has no dispersion term, so can put a state that dispersion binds, as it does a large adsorbed molecule, far too high. The methods' agreement is therefore also counted without it."], "members": [{"r²SCAN+rVV10": -0.18, "HSE06-D3(BJ)": -0.16, "rev-vdW-DF2": -0.16, "RPBE": -0.01, "ωB97M-V": -0.13}, {"note": "Its own record lists a doubt.", "r²SCAN+rVV10": -0.67, "HSE06-D3(BJ)": -0.63, "rev-vdW-DF2": -0.64, "RPBE": -0.36, "ωB97M-V": -0.6}, {"r²SCAN+rVV10": -0.57, "HSE06-D3(BJ)": -0.55, "rev-vdW-DF2": -0.54, "RPBE": -0.3, "ωB97M-V": -0.54}, {"r²SCAN+rVV10": -0.29, "HSE06-D3(BJ)": -0.27, "rev-vdW-DF2": -0.26, "RPBE": -0.1, "ωB97M-V": -0.25}, {"r²SCAN+rVV10": -0.31, "HSE06-D3(BJ)": -0.28, "rev-vdW-DF2": -0.28, "RPBE": -0.09, "ωB97M-V": -0.27}]}, {"quantity": "the reaction energy, in eV", "methods_and_checks": ["Plane-wave PAW DFT on slabs in the DFT code, with no zero-point terms. A learned potential proposed the structures, r²SCAN+rVV10 converged them, and any other method is a single point on those. Where 17 saddles from the same search were set against experiments, mostly for small molecules on silicon and metals, r²SCAN+rVV10's energy from the gas was off by 0.38 eV on average (70% of their mean size), and too low in 16. Against seven measured activation energies of eliminations from silanes, halodisilanes and germanes in the gas, r²SCAN+rVV10 with zero-point terms was off by 0.18 eV on average (8%), and missed our mark on the changes between like reactions (0.28 eV off, or about 100% of their mean size). On those molecules ωB97M-V (7%) and CCSD(T) (5%) met our marks. The highest step of one atom's removal didn't predict the measured activation energies of eight whole etches of Si and SiO₂, and missed our mark. Three of those, all by halogens or their atoms, had a stage for which no path to a stable product was found, and the other five were off by 0.8 eV on average (about 80%). RPBE has no dispersion term, so can put a state that dispersion binds, as it does a large adsorbed molecule, far too high. The methods' agreement is therefore also counted without it."], "members": [{"note": "It's to the lowest product found. The path's own is +0.51 eV in r²SCAN+rVV10. ", "r²SCAN+rVV10": 0.35, "HSE06-D3(BJ)": 0.58, "rev-vdW-DF2": 0.46, "RPBE": 0.89, "ωB97M-V": 0.4}, {"note": "Its own record lists a doubt. It's to the lowest product found. The path's own is +0.38 eV in r²SCAN+rVV10. ", "r²SCAN+rVV10": 0.21, "HSE06-D3(BJ)": 0.45, "rev-vdW-DF2": 0.34, "RPBE": 0.75, "ωB97M-V": 0.29}, {"note": "It's to the lowest product found. The path's own is +0.27 eV in r²SCAN+rVV10. ", "r²SCAN+rVV10": 0.19, "HSE06-D3(BJ)": 0.43, "rev-vdW-DF2": 0.3, "RPBE": 0.65, "ωB97M-V": 0.26}, {"note": "It's to the lowest product found. The path's own is +0.58 eV in r²SCAN+rVV10. ", "r²SCAN+rVV10": 0.47, "HSE06-D3(BJ)": 0.71, "rev-vdW-DF2": 0.58, "RPBE": 1.0, "ωB97M-V": 0.52}, {"note": "It's to the lowest product found, which is at another bond or site than the path. The path's own is +0.50 eV in r²SCAN+rVV10. ", "r²SCAN+rVV10": 0.44, "HSE06-D3(BJ)": 0.67, "rev-vdW-DF2": 0.56, "RPBE": 0.98, "ωB97M-V": 0.48}]}]}